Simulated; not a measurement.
{"formula": "K4MgH6", "space_group": "P4/mnc", "property": "band gap", "method": {"name": "HSE06, without phonons or spin–orbit coupling, but for the values that name the coupling", "program": "dft", "known_error": "In our tests on 150 semiconductors to which it gave 1 to 4 eV, HSE06 missed the measured gap by 0.3 eV on average, and was up to about 1 eV too narrow in ionic ones."}, "structure": {"cell": {"a": 7.41, "c": 7.779}, "sites": [["K", "8g", 0.1721, 0.6721, 0.25], ["Mg", "2a", 0, 0, 0], ["H", "4e", 0, 0, 0.2491], ["H", "8h", 0.0843, 0.2697, 0]], "relaxed_in": "r²SCAN", "starting_structure": "a calculated one from the Alexandria database"}, "values": {"band_gap_eV": 3.39, "gap_type": "indirect", "valence_top_at": "A", "conduction_bottom_at": "Γ", "least_direct_gap_eV": 3.71, "least_direct_gap_at": "Γ", "band_gap_with_spin_orbit_eV": 3.39}, "ground_state": {"method": "r²SCAN", "program": "dft", "energy_above_hull_meV_per_atom": 58, "band_gap_eV": 2.85, "magnetic_order": "none"}, "notes_on_the_results": {"notes": ["Spin–orbit coupling doesn't change the gap in r²SCAN on this structure, and so is taken not to change HSE06's."]}, "run_times": {"this_property": ["HSE06 single point with band energies (22 atoms, 3×3×3 k-mesh, bands at 5 k-points): 20 s on 16 vCPUs (Intel Xeon).", "r²SCAN+SOC single point with band energies (22 atoms, 3×3×3 k-mesh, with a search for the band edges over many further k-points): 8 s on 16 vCPUs (Intel Xeon).", "Together these used 7.5 vCPU-minutes.", "Of these, the runs added for a study of the band edges with spin–orbit coupling (methods run: r²SCAN+SOC) used 2.1 vCPU-minutes.", "A calculation may also rest on runs that weren't added for it."]}}